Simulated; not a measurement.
{"formula": "RbC8", "space_group": "Fddd", "property": "relaxed structure and ground state", "method": {"name": "revPBE", "program": "dft", "in_general": "The crystal is relaxed with density functional theory in a plane-wave PAW code, using revPBE, a GGA functional, with spin. DFT starts from a learned potential's guess (PET-MAD or PET-OMat) where that lies near the starting structure, and from the starting structure too where the guess goes far. A few collinear magnetic orders are tried wherever a moment survives, and the relaxation keeps the starting symmetry unless such an order lowers it. All this is at 0 K, for perfectly ordered crystals, without zero-point energy, spin–orbit coupling, a Hubbard U or long-range dispersion forces."}, "structure": {"origin_choice": 2, "cell": {"a": 4.991, "b": 8.649, "c": 23.482}, "sites": [["Rb", "8a", 0.125, 0.125, 0.125], ["C", "32h", 0.125, 0.2916, 0], ["C", "32h", 0.125, 0.2916, 0.5008]], "relaxed_in": "revPBE", "starting_structure": "a calculated one from the Alexandria database", "before_relaxation": {"space_group": "Fddd", "origin_choice": 2, "cell": {"a": 4.96, "b": 8.593, "c": 22.802}, "sites": [["Rb", "8a", 0.125, 0.125, 0.125], ["C", "32h", 0.125, 0.2916, 0], ["C", "32h", 0.1249, 0.2917, 0.501]]}}, "values": {"volume_Å3_per_atom": 14.08, "density_g_per_cm3": 2.38, "formation_energy_eV_per_atom": -0.014, "band_gap_eV": 0.0, "magnetic_order": "none"}, "notes_on_the_results": {"notes": ["Relaxed RbC₈: space group Fddd, 18 atoms in the primitive cell, 14.08 Å³ per atom, 2.38 g/cm³", "Neighbours: Rb has 12 C (8 at 3.27 and 4 at 3.29 Å). C1 has 3 C at 1.44 Å and 2 Rb at 3.27 Å. C2 has 3 C at 1.44 Å and 1 Rb at 3.29 Å.", "Formation energy: −0.014 eV per atom, from bcc Rb (space group Im-3m) and graphite (space group P6_3/mmc).", "Magnetism: no moments survive from a start with parallel spins.", "Band gap (revPBE): none, so it is a metal. The density of states at the Fermi level, averaged over about 0.1 eV, is 0.22 per eV per atom."]}, "run_times": {"this_calculation": ["The learned potential PET-MAD, first guess at the structure, which DFT may not use (18 atoms): 13 s on 4 vCPUs (AMD EPYC).", "revPBE single point, 4 runs (18 atoms): from 5 s (120 k-points, light settings) to 12 s (351 k-points) on 4 vCPUs (AMD EPYC), summing to 35 s.", "revPBE relaxation, 2 runs (18 atoms): 10 s (243 k-points, 8 steps) and 11 s (351 k-points, 6 steps) on 16 vCPUs (Intel Xeon).", "revPBE single point with band energies (18 atoms, 225 k-points, bands at 176 k-points): 32 s on 16 vCPUs (Intel Xeon).", "Together these used 17 vCPU-minutes."]}}